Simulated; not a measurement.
{"formula": "Pd6Zn2Si", "space_group": "P-62m", "property": "orbital make-up of the electronic states", "method": {"name": "r²SCAN, with Löwdin's projections of the states", "program": "our DFT code", "known_error": "In our tests on 61 crystals, our DFT code and VASP agreed within 0.05 eV on a centre and 1 point on a share nine times in ten, but another choice of orbitals often changes a share by 10 to 60% of itself, and typically moves a centre by 0.1 eV, or by 0.3 for an early metal's d and 0.7 for a metal's p."}, "notes": ["Our DFT code projects the states on free atoms' orbitals, made orthogonal by Löwdin's method, and our own script averages over energy, so counts and shares are approximate.", "A shell's centre is the mean energy of the middle 80% of its filled states, over all its element's atoms, and its marks are the means around their 10% and 90% points. Its count includes its share of the bonds, so a formally empty shell has one too.", "In our tests against measurement (in arXiv:1505.05245 and arXiv:2007.11150), r²SCAN put the d states of Zn and Cd 1.6 to 3.2 eV too high.", "Energies are from the Fermi level, and states are counted down to −12 eV, or −17 for Zn 3d and Si 3p. A shell may have gaps between its marks, so its centre is a mean and needn't be a level. Weight in a distant band can pull a mark far out, and the centre too.", "Densities of states are of both spins, and are converged to about 5%, except beside narrow peaks and in dips. Those at the Fermi level are averaged over about 0.1 eV, so beside a steep edge they take in its tail.", "The rest of the states lies in shells that aren't named, such as most elements' outer s, or in no orbital, as between the atoms. Most metals' empty p shells aren't projected on, so their neighbours' counts and shares take in part of that weight."], "values": {"filled_shells": {"Pd 4d": {"electrons_per_atom": 9.4, "centre_eV": -2.97, "lower_mark_eV": -5.2, "upper_mark_eV": -1.2}, "Zn 3d": {"electrons_per_atom": 10.0, "centre_eV": -7.1, "lower_mark_eV": -7.3, "upper_mark_eV": -6.4}, "Si 3p": {"electrons_per_atom": 2.6, "centre_eV": -4.89, "lower_mark_eV": -7.1, "upper_mark_eV": -1.0}}, "states_at_the_fermi_level_per_eV_per_atom": 0.36, "mean_states_per_eV_per_atom_in_ranges_from_the_fermi_level": {"−1.5 to 0 eV": 0.81, "−0.3 to 0 eV": 0.33, "0 to 0.3 eV": 0.37, "0 to 1.5 eV": 0.29}, "shares_at_the_fermi_level_percent": {"Pd 4d": 47, "Si 3p": 13, "Zn 3d": 1, "the rest": 39}, "states_at_the_fermi_level_per_eV_per_atom_of_its_element": {"Pd 4d": 0.25, "Zn 3d": 0.01, "Si 3p": 0.42}}, "structure": {"cell": {"a": 7.084, "c": 2.96}, "sites": [["Pd", "3f", 0.2638, 0, 0], ["Pd", "3g", 0.6123, 0, 0.5], ["Zn", "2c", "1/3", "2/3", 0], ["Si", "1b", 0, 0, 0.5]], "relaxed_in": "r²SCAN", "starting_structure": "a calculated one from the Alexandria database"}, "ground_state": {"method": "r²SCAN", "program": "our DFT code", "energy_above_hull_meV_per_atom": 41, "magnetic_order": "none"}, "notes_on_the_results": {"notes": ["Within 1.5 eV of the Fermi level the density of states, per eV and atom and averaged over about 0.1 eV, is highest (1.73) at −1.35 eV. Within 1.5 eV of the Fermi level it is lowest (0.19) at +1.40 eV."]}, "run_times": {"this_property": ["Our DFT code, r²SCAN single point with density of states (9 atoms, 432 k-points, 2,662-point k-mesh for the density of states): 23 s on 16 vCPUs (AMD EPYC)."]}}